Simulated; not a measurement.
{"formula": "C6H13NO3", "space_group": "P-1", "property": "orbital make-up of the electronic states", "method": {"name": "r²SCAN+rVV10, with Löwdin's projections of the states", "program": "our DFT code", "known_error": "In our tests on 61 crystals, our DFT code and VASP agreed within 0.05 eV on a centre and 1 point on a share nine times in ten, but another choice of orbitals often changes a share by 10 to 60% of itself, and typically moves a centre by 0.1 eV, or by 0.3 for an early metal's d and 0.7 for a metal's p."}, "notes": ["Our DFT code projects the states on free atoms' orbitals, made orthogonal by Löwdin's method, and our own script averages over energy, so counts and shares are approximate.", "A shell's centre is the mean energy of the middle 80% of its filled states, over all its element's atoms, and its marks are the means around their 10% and 90% points. Its count includes its share of the bonds, so a formally empty shell has one too.", "Energies are from the valence-band top, and states are counted down to −12 eV. A shell may have gaps between its marks, so its centre is a mean and needn't be a level. Weight in a distant band can pull a mark far out, and the centre too.", "The shares of the highest filled and the lowest empty state are means over any states that are degenerate with them. Those within 0.3 eV can differ, since a flatter band nearby can outweigh that state.", "The rest of the states lies in shells that aren't named, such as most elements' outer s, or in no orbital, as between the atoms.", "The remaining notes are on the crystal's structure and ground state.", "In a crystal of molecules, the gap in r²SCAN+rVV10 was typically 35 to 45% narrower than by G₀W₀ in our tests."], "caution": "Some of these results are doubtful; see the notes after them.", "structure": {"cell": {"a": 5.772, "b": 7.042, "c": 9.478, "alpha": 83.72, "beta": 73.62, "gamma": 78.96}, "sites": [["C", "2i", -0.0091, 0.2616, 0.4235], ["C", "2i", 0.1705, 0.3937, 0.3412], ["C", "2i", 0.2064, 0.1847, 1.0043], ["C", "2i", 0.2638, 0.0363, 0.7852], ["C", "2i", 0.3605, 0.3353, 0.9255], ["C", "2i", 0.4257, 0.1773, 0.697], ["H", "2i", 0.0116, 0.2369, 1.0114], ["H", "2i", 0.0115, 0.7542, 0.4603], ["H", "2i", 0.0539, 0.1177, 0.3799], ["H", "2i", 0.1941, 0.6861, 0.5869], ["H", "2i", 0.0718, 0.0918, 0.7855], ["H", "2i", 0.1719, 0.4232, 0.7631], ["H", "2i", 0.2293, 0.1528, 0.1151], ["H", "2i", 0.2919, 0.4729, 0.9777], ["H", "2i", 0.3228, 0.8954, 0.7372], ["H", "2i", 0.383, 0.877, 0.3048], ["H", "2i", 0.4094, 0.2051, 0.5842], ["H", "2i", 0.4687, 0.4653, 0.7131], ["H", "2i", 0.4487, 0.7124, 0.0738], ["O", "2i", 0.1111, 0.5215, 0.2476], ["O", "2i", 0.2827, 0.0073, 0.9326], ["O", "2i", 0.3747, 0.3664, 0.3709], ["N", "2i", 0.3526, 0.3646, 0.7692]], "relaxed_in": "r²SCAN+rVV10", "starting_structure": "a measured one from the Crystallography Open Database"}, "values": {"filled_shells": {"C 2p": {"electrons_per_atom": 2.7, "centre_eV": -5.02, "lower_mark_eV": -7.9, "upper_mark_eV": -2.5}, "H 1s": {"electrons_per_atom": 0.6, "centre_eV": -5.18, "lower_mark_eV": -9.4, "upper_mark_eV": -2.5}, "O 2p": {"electrons_per_atom": 4.7, "centre_eV": -2.79, "lower_mark_eV": -7.0, "upper_mark_eV": -0.3}, "N 2p": {"electrons_per_atom": 3.7, "centre_eV": -6.61, "lower_mark_eV": -10.3, "upper_mark_eV": -2.5}}, "shares_within_0.3_eV_of_the_valence_band_top_percent": {"O 2p": 79, "C 2p": 9, "N 2p": 6, "H 1s": 4, "the rest": 2}, "shares_within_0.3_eV_of_the_conduction_band_bottom_percent": {"C 2p": 42, "O 2p": 27, "H 1s": 19, "the rest": 12}, "shares_of_the_highest_filled_state_percent": {"O 2p": 77, "C 2p": 10, "N 2p": 6, "H 1s": 4, "the rest": 2}, "shares_of_the_lowest_empty_state_percent": {"C 2p": 41, "O 2p": 27, "H 1s": 19, "the rest": 13}}, "ground_state": {"method": "r²SCAN+rVV10", "program": "our DFT code", "energy_above_hull_meV_per_atom": 134, "magnetic_order": "none"}, "notes_on_the_results": {"notes": ["What a shell has below the lowest energy that is counted, as in the 2s bands of N, O and F, is left out, so its count can be short. That limit may run through a band here, so the marks and centres of N 2p may depend on it.", "The remaining notes are on the crystal's structure and ground state.", "Its volume ends 8% smaller than in the measured structure from which it began. The calculation leaves out thermal and zero-point expansion.", "Another structure of this formula, in space group Pna2_1, made of separate C₆H₁₁O₂N and H₂O groups, lies 53 meV per atom below the crystal."]}, "run_times": {"this_property": ["Our DFT code, r²SCAN+rVV10 single point with density of states (46 atoms, 60 k-points, 480-point k-mesh for the density of states): 60 s on 16 vCPUs (AMD EPYC)."]}}